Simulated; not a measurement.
{"formula": "Y5In2As", "space_group": "I4/mcm", "property": "electric field gradients and quadrupole couplings", "method": {"name": "r²SCAN", "program": "dft", "known_error": "In our tests on 74 crystals, 83 quadrupole couplings of various elements lay typically 10% from the measured ones, and within 25% four times in five, though small ones can be far off."}, "notes": ["The gradients are for atoms at rest. Vzz is the tensor's principal value of largest size. A coupling is the size of eQVzz/h, for the isotope's tabulated quadrupole moment Q (Stone, IAEA, INDC(NDS)-0833, 2021). A site's number counts its element's sites in the structure's order.", "Spin–orbit coupling is left out, which can move the gradients at and beside In. In our tests it moved some heavy elements' by next to nothing, and Bi's in Bi₂Se₃ by over half."], "caution": "Some of these results are doubtful; see the notes after them.", "values": {"sites": {"Y1": {"Vzz_1e21_V_per_m2": 9.25, "asymmetry": 0.0}, "Y2": {"Vzz_1e21_V_per_m2": -6.83, "asymmetry": 0.05}, "In": {"Vzz_1e21_V_per_m2": -9.58, "asymmetry": 0.31, "isotope": "115In", "quadrupole_coupling_size_MHz": 179, "highest_NQR_line_MHz": 29.6}, "As": {"Vzz_1e21_V_per_m2": -8.66, "asymmetry": 0.0, "Vzz_axis": "along c (towards a neighbouring Y)", "isotope": "75As", "quadrupole_coupling_size_MHz": 65.1, "highest_NQR_line_MHz": 32.5}}}, "structure": {"cell": {"a": 8.351, "c": 12.48}, "sites": [["Y", "4c", 0, 0, 0], ["Y", "16l", 0.1566, 0.6566, 0.1519], ["In", "8h", 0.3574, 0.8574, 0], ["As", "4a", 0, 0, 0.25]], "relaxed_in": "r²SCAN", "starting_structure": "a guess, made by putting other elements into a known structure and scaling its cell"}, "ground_state": {"method": "r²SCAN", "program": "dft", "energy_above_hull_meV_per_atom": 156, "magnetic_order": "none"}, "notes_on_the_results": {"notes": ["By Löwdin's projections, As's p orbital along the axis of Vzz holds 1.39 electrons, and the two across it 1.30 each on average. These counts move charge from anions to cations, so they compare only between sites with like neighbours, and to about 0.03 electron. In our tests an imbalance of under 0.2 electron followed the gradient poorly.", "At Y1, Y2 and In, a coarser mesh of k-points may change the gradient by up to a quarter, or by 0.04 × 10²¹ V/m² where it is small."]}, "run_times": {"this_property": ["r²SCAN single point with electric field gradients (16 atoms, 432 k-points): 33 s on 16 vCPUs (Intel Xeon).", "r²SCAN single point with electric field gradients (16 atoms, 200 k-points): 31 s on 4 vCPUs (Intel Xeon).", "r²SCAN single point (16 atoms, 200 k-points): 63 s on 4 vCPUs (Intel Xeon).", "Together these used 15 vCPU-minutes."]}}